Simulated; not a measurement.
{"formula": "Pd2ZrGa", "space_group": "Pmmn", "property": "plasma frequency and Fermi velocity", "method": {"name": "r²SCAN", "program": "The DFT code and BoltzTraP2 26.3.1", "known_error": "In our tests on 28 metals, its plasma frequencies missed the measured ones by 13% in the median and were mostly too high, most of all in the magnets Fe and FeSn, at 1.7 and 2.6 times the measured."}, "notes": ["BoltzTraP2 interpolated the bands from 678 irreducible k-points. The sums over the Fermi surface are at 300 K, without spin–orbit coupling. The plasma frequency is Drude's, unscreened. All electrons are taken to have one mean free path λ, which isn't calculated. Correlations that make electrons heavier are left out."], "structure": {"origin_choice": 2, "cell": {"a": 4.743, "b": 5.743, "c": 4.791}, "sites": [["Pd", "4e", 0.25, 0.5031, 0.1774], ["Zr", "2a", 0.25, 0.25, 0.672], ["Ga", "2b", 0.25, 0.75, 0.7005]], "relaxed_in": "r²SCAN", "starting_structure": "a calculated one from the Alexandria database"}, "values": {"plasma_frequency_eV": 3.45, "rms_fermi_velocity_1e5_m_per_s": 3.32, "resistivity_times_mean_free_path_1e-16_ohm_m2": 15.4, "lowest_plasma_frequency_eV": 3.36, "highest_plasma_frequency_eV": 3.55, "resistivity_times_mean_free_path_along_best_axis_1e-16_ohm_m2": 14.0, "resistivity_times_mean_free_path_along_worst_axis_1e-16_ohm_m2": 17.8}, "ground_state": {"method": "r²SCAN", "program": "dft", "energy_above_hull_meV_per_atom": 37, "magnetic_order": "none"}, "notes_on_the_results": {"notes": ["The plasma frequency is 3.55 eV along b, 3.44 along c and 3.36 along a, with a root mean square of 3.45. On their own k-mesh, these sums have 0.67 states per eV and atom at the Fermi level.", "The resistivity times λ is 14.0 × 10⁻¹⁶ Ω m² along c, 14.9 along b and 17.8 along a, with a harmonic mean of 15.4.", "The remaining notes are on the crystal's structure and ground state.", "Another structure of this formula, one from Alexandria in space group P6_3/mmc, lies 22 meV per atom below the crystal."]}, "run_times": {"this_property": ["r²SCAN single point with band energies (8 atoms, 336 k-points, bands at 108 k-points): 28 s on 4 vCPUs (Intel Xeon).", "r²SCAN single point with band energies, 4 runs (8 atoms, 336 k-points): from 7 s (bands at 270 k-points) to 27 s (bands at 320 k-points) on 16 vCPUs, summing to 61 s.", "BoltzTraP2, band interpolation and Boltzmann transport, 3 runs (8 atoms, 6 bands): from 4 s (108 irreducible k-points) to 5 s (678 irreducible k-points) on 4 vCPUs (Intel Xeon), summing to 13 s.", "Together these used 19 vCPU-minutes."]}}